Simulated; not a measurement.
{"formula": "MgZrIn2", "space_group": "I4/mmm", "property": "orbital make-up of the electronic states", "method": {"name": "r²SCAN, with Löwdin's projections of the states", "program": "our DFT code", "known_error": "In our tests on 61 crystals, our DFT code and VASP agreed within 0.05 eV on a centre and 1 point on a share nine times in ten, but another choice of orbitals often changes a share by 10 to 60% of itself, and typically moves a centre by 0.1 eV, or by 0.3 for an early metal's d and 0.7 for a metal's p."}, "notes": ["Our DFT code projects the states on free atoms' orbitals, made orthogonal by Löwdin's method, and our own script averages over energy, so counts and shares are approximate.", "A shell's centre is the mean energy of the middle 80% of its filled states, over all its element's atoms, and its marks are the means around their 10% and 90% points. Its count includes its share of the bonds, so a formally empty shell has one too.", "Energies are from the Fermi level, and states are counted down to −17 eV. A shell may have gaps between its marks, so its centre is a mean and needn't be a level. Weight in a distant band can pull a mark far out, and the centre too.", "Densities of states are of both spins, and are converged to about 5%, except beside narrow peaks and in dips. Those at the Fermi level are averaged over about 0.1 eV, so beside a steep edge they take in its tail.", "The rest of the states lies in shells that aren't named, such as most elements' outer s, or in no orbital, as between the atoms. Most metals' empty p shells aren't projected on, so their neighbours' counts and shares take in part of that weight.", "These states are calculated without spin–orbit coupling, which would split In 5p."], "values": {"filled_shells": {"Zr 4d": {"electrons_per_atom": 3.4, "centre_eV": -1.42, "lower_mark_eV": -4.4, "upper_mark_eV": -0.3}, "In 5s": {"electrons_per_atom": 1.2, "centre_eV": -5.48, "lower_mark_eV": -8.1, "upper_mark_eV": -2.2}, "In 5p": {"electrons_per_atom": 2.3, "centre_eV": -2.65, "lower_mark_eV": -6.6, "upper_mark_eV": -0.6}}, "states_at_the_fermi_level_per_eV_per_atom": 0.49, "mean_states_per_eV_per_atom_in_ranges_from_the_fermi_level": {"−1.5 to 0 eV": 0.7, "−0.3 to 0 eV": 0.55, "0 to 0.3 eV": 0.43, "0 to 1.5 eV": 0.38}, "shares_at_the_fermi_level_percent": {"Zr 4d": 57, "In 5p": 31, "In 5s": 3, "the rest": 9}, "states_at_the_fermi_level_per_eV_per_atom_of_its_element": {"Zr 4d": 1.11, "In 5s": 0.029, "In 5p": 0.3}}, "structure": {"cell": {"a": 4.276, "c": 19.291}, "sites": [["Mg", "4c", 0, 0.5, 0], ["Zr", "4e", 0, 0, 0.1236], ["In", "4d", 0, 0.5, 0.25], ["In", "4e", 0, 0, 0.3877]], "relaxed_in": "r²SCAN", "starting_structure": "a calculated one, made by putting other elements into a structure from the Materials Project or the Crystallography Open Database and relaxing it with the learned potential PET-OMat"}, "ground_state": {"method": "r²SCAN", "program": "our DFT code", "energy_above_hull_meV_per_atom": 97, "magnetic_order": "none"}, "notes_on_the_results": {"notes": ["Within 1.5 eV of the Fermi level the density of states, per eV and atom and averaged over about 0.1 eV, is highest (0.96) at −0.70 eV. It stays above half of that from −2.03 to +0.03 eV, which reaches beyond those 1.5 eV. Within 1.5 eV of the Fermi level it is lowest (0.29) at +0.80 eV.", "The remaining notes are on the crystal's structure and ground state.", "The crystal lies 97 meV per atom above another structure of this formula, one from Alexandria in space group P4/mmm."]}, "run_times": {"this_property": ["Our DFT code, r²SCAN single point with density of states (8 atoms, 9×9×9 k-mesh, 16×16×16 k-mesh for the density of states): 26 s on 16 vCPUs (AMD EPYC)."]}}